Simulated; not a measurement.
{"property": "capture of carriers at a defect's level", "host": "crystalline InGaZnO₄, with Ga and Zn ordered in rows", "formula": "InGaZnO4", "space_group": "P2/m", "defect": "Li on a site of Zn next to a vacancy of Ga", "symbol": "Li_Zn–v_Ga", "level": "(-2/-3)", "method": "Every value is calculated by DFT, and not measured, in our plane-wave PAW DFT code. Each is under its method's name: the screened hybrid HSE06; DD-r²SCAN, which is r²SCAN with a share of 1/ε∞ = 0.247 of unscreened exact exchange; the middle-range hybrid HISS; or plain r²SCAN, whose gap is too narrow. The cell has 168 sites, on r²SCAN's lattice, with one mean-value k-point and smooth cutoffs centred on 510 eV (HSE06 and HISS) and 540 eV (DD-r²SCAN and r²SCAN). Each charge's start came from a search of many sites, shapes and spins in r²SCAN and HSE06, on an earlier build. HSE06 relaxed those starts. To find two states that a downhill path joins, one charge's structure is then given the other charge and relaxed. Each method relaxed both states at those spins, and followed each along the line through the minima, with closed shells kept unpolarised. Lower electronic states were searched for at both minima's structures, and not at the other points. The points take a looser SCF tolerance than the default, which moved a test's energy by under 0.2 meV. Where the carrier leaves its orbital on the defect, the difference of the two curves is extended as a straight line. Levels have Kumagai and Oba's correction (Phys. Rev. B 89, 195205), and count from that method's own band edges. The ions beyond the cell are added, as a second vibration that a point charge displaces, to the relaxation energies, Huang–Rhys factors, light, barriers and cross-sections. Cross-sections follow Alkauskas, Yan and Van de Walle (Phys. Rev. B 90, 075202), on each method's anharmonic curves. All take HSE06's electron–phonon coupling with the bands within 26 meV of the edge, uncorrected for the cell's charge, and a point charge's Sommerfeld factor at HSE06's harmonic mean mass. That analysis is by our own code. There is no spin–orbit coupling, dispersion term, vibrational entropy or narrowing of the gap by vibrations.", "lab_check": {"result": "This kind missed most of the marks that were set before it was compared with measurements. Only its levels passed. The figures are HSE06's, mostly for Si, Ge and GaN, and no gate oxide or silicon nitride was checked.", "levels": "Passed in HSE06 and DD-r²SCAN, and missed in the other two. 55 of 57 were found, and missed by 0.13 eV on average (10% of the gap), and by up to 0.67. DD-r²SCAN's missed by 0.13, HISS's by 0.18 and r²SCAN's by 0.28. Differences within a host missed by 0.14 eV, which is 90% of their mean size, though those over 0.2 eV had the right sign in 93% of pairs. The only three in oxides (Ga₂O₃ and ZnO) were all about 0.4 eV too shallow (34 to 71% of their depth). HSE06's gaps of GaN and AlN are 8% too narrow, and the other hybrids' 5 to 16% too wide. Oxides' gaps may be further off.", "relaxation_energies": "Missed. 20 were too large by 0.17 eV on average (53% of the measured mean), as an offset and not a factor, and the other hybrids' were larger still. In GaN about 0.07 eV of that comes from how the measured ones are defined. Changes within a host were good to 28%, and those over 0.1 eV had the right sign in 96% of pairs. Ten phonon energies were 37% too low, largely as they leave out the ions beyond the cell.", "light": "Missed. All 16 energies were too low, by 0.45 eV on average (17%; DD-r²SCAN's missed by 12% and HISS's by 11%) and by up to 1.3 in ZnO, though changes over 0.2 eV within a host all had the right sign. Ten widths in GaN were within 11% on average, but their order was unreliable.", "cross_sections": "Missed badly. 30 of 44 got a value. The 16 that release under three times their relaxation energy were off by a median factor of 10, and by up to 10⁵. The other 14 were off by a median factor of about 6,000, and by up to 10¹⁰ or more, nearly all too low, as were all 7 at attractive centres.", "barriers": "Missed. The cross-sections' own had a value for only 11, which missed by 0.02 eV on average, or as much as their size. Of the 16 classical barriers on the curves, 8 were under 0.1 eV, and the rest were 0.12 to 2.3 eV. So a high barrier or a small cross-section here doesn't show that the real capture is slow."}, "known_error": "A random sample, of 69 levels of 25 defects, was repeated in HSE06 in a cell about twice as large, at one k-point. In gaps over 2 eV the levels moved by 0.3% of the gap on average, the relaxation energies by 1.5% of their mean and the barriers by 5% of theirs. In narrower gaps those were 1.3%, 7% and 27%, the last mostly in a few cases. Cross-sections typically moved under twofold, but at worst by over 10⁵ (in Ge). By the later, fuller set of those repeats, about one in nine distances between the minima, and one in seven Huang–Rhys factors, moved by 10% or more. Searching 26 crossings in all coordinates changed their barriers by about 20% of their mean, and lowered 5 by over 0.1 eV. In a small cell, VASP's HSE06 repeated 172 sums of the two relaxation energies to 0.3% of their mean in the wider gaps, and to 0.5% in the narrower. In one more it ended in another electronic state, and was 55% higher. A barrier that rests on an extended curve is rough. Searching 61 defects again, with three times the random moves, found a lower state at 7 of their 183 stable charges (4%).", "definitions": "Q is the mass-weighted distance along the straight line from the higher charge's minimum (x = 0) to the lower's (x = 1). A charge's relaxation energy is its energy at the other's structure above its own minimum. Its phonon energy is from the cell's curvature along Q about that minimum, and its Huang–Rhys factor counts the phonons in its relaxation. A barrier on the curves is the least classical energy at which the two states meet, with the carrier at its band's edge. Tunnelling or a crossing off the line can make a real activation energy far lower, and a repulsive centre's field adds to it. Marcus's is (released − λ)²/4λ, for the mean relaxation energy λ, where the two are within twofold. A capture is inverted if it releases more than the final charge's relaxation energy. Light's energies are vertical ones, between the level and that band's edge. They're given where they lie in the gap and both charges keep the carrier on the defect, and don't show that it glows. A width is at half height, for a Gaussian. It takes one vibration along the line for all those in the cell, and so is narrower than they would give wherever soft and stiff ones both take part. A cross-section is for direct capture by many phonons alone, into one final structure, and is the coefficient over √(3kT/m), with the density-of-states mass. It leaves out capture through excited or hydrogen-like states, other vibrations, Auger capture and light, so a real one can be far larger. The carrier is taken to be in its band, though many oxides trap holes by themselves. A host's atom between the sites, with an empty site beside it, has sometimes just swung aside by about 1 Å, with its bonds whole. A small v is a vacancy.", "notes_with_values_in_HSE06_unless_they_name_another_method": ["Some of these results are doubtful; see the notes after them."], "band_gap_eV": {"HSE06": 3.02, "DD-r²SCAN": 4.08, "HISS": 4.04, "r²SCAN": 1.79}, "level_above_valence_band_eV": {"HSE06": 0.0, "DD-r²SCAN": 1.91, "HISS": 1.95, "r²SCAN": 0.43}, "distance_between_the_minima_u½Å": {"HSE06": 3.0, "DD-r²SCAN": 7.0, "HISS": 6.88, "r²SCAN": 2.24}, "longest_move_of_an_atom_Å": {"HSE06": 0.3, "DD-r²SCAN": 1.32, "HISS": 0.93, "r²SCAN": 0.12}, "part_of_each_relaxation_energy_from_ions_beyond_the_cell_eV": 0.26, "states": [{"charge": -2, "net_spin_μB": 0, "structure_in_HSE06": "One Li lies on a 5-fold site of Zn, with 4 O at 1.91 to 2.06 Å. A 5-fold site of Ga is empty, 3.29 Å from the Li.", "relaxation_energy_eV": {"HSE06": 0.47, "DD-r²SCAN": 2.38, "HISS": 2.83, "r²SCAN": 0.53}, "phonon_energy_meV": {"HSE06": 19, "DD-r²SCAN": 74, "HISS": 74, "r²SCAN": 23}, "Huang_Rhys_factor": {"HSE06": 15.0, "DD-r²SCAN": 32.0, "HISS": 38.0, "r²SCAN": 16.0}}, {"charge": -3, "net_spin_μB": 1, "structure_in_HSE06": "One Li lies on a 5-fold site of Zn, with 4 O at 1.92 to 2.04 Å. A 5-fold site of Ga is empty, 3.35 Å from the Li.", "relaxation_is_a_rough_one_from_an_extended_curve_in": "DD-r²SCAN and HISS", "relaxation_energy_eV": {"HSE06": 0.74, "DD-r²SCAN": 5.22, "HISS": 5.15, "r²SCAN": 0.49}, "phonon_energy_meV": {"HSE06": 23, "DD-r²SCAN": 33, "HISS": 29, "r²SCAN": 26}, "Huang_Rhys_factor": {"HSE06": 24.0, "DD-r²SCAN": 150.0, "HISS": 180.0, "r²SCAN": 13.0}}], "electron_capture": {"reaction": "Li_Zn–v_Ga(-2) + e⁻ → Li_Zn–v_Ga(-3)", "centre": "repulsive", "energy_released_eV": {"HSE06": 3.02, "DD-r²SCAN": 2.17, "HISS": 2.1, "r²SCAN": 1.36}, "barrier_on_the_curves_eV": {"HSE06": "over 2.5"}, "Marcus's_barrier_eV": {"HSE06": 2.41, "HISS": 0.22, "r²SCAN": 0.35}, "emitted_light_eV": {"HSE06": 2.29, "r²SCAN": 0.87}, "its_width_at_0_K_eV": {"HSE06": 0.38, "r²SCAN": 0.33}, "no_cross_section": "No usable electron–phonon coupling was obtained."}, "hole_capture": {"reaction": "Li_Zn–v_Ga(-3) + h⁺ → Li_Zn–v_Ga(-2)", "centre": "attractive", "energy_released_eV": {"HSE06": 0.0, "DD-r²SCAN": 1.91, "HISS": 1.95, "r²SCAN": 0.43}, "barrier_on_the_curves_eV": {"r²SCAN": 0.01}, "Marcus's_barrier_eV": {"HSE06": 0.15, "HISS": 0.26, "r²SCAN": 0.0}, "absorbed_light_that_frees_the_carrier_eV": {"HSE06": 0.73, "r²SCAN": 0.92}, "no_cross_section": "No usable electron–phonon coupling was obtained."}, "agreement_between_methods": {"the_level_lies": {"outside the gap": "HSE06", "in the gap's lower half": "DD-r²SCAN, HISS and r²SCAN"}, "the_lower_barrier_on_the_curves_is": {"the hole's": "HSE06, DD-r²SCAN, HISS and r²SCAN"}, "the_electron's_capture_is": {"inverted": "HSE06 and r²SCAN", "not inverted": "DD-r²SCAN and HISS"}, "the_hole's_capture_is": {"not inverted": "HSE06, DD-r²SCAN, HISS and r²SCAN"}, "range_of_λ_among_the_hybrids_as_percent_of_its_mean": 121}, "atoms_in_HSE06": {"orbital_that_takes_the_carrier": "By Löwdin's projections at x = 0.5 and one k-point, which can make like atoms differ, it has 32% on O1 (mostly p), 8% on O8 (mostly p), 7% on O7 (mostly p) and 6% on O6 (mostly p), and 6% on the half of the atoms that is furthest from the defect.", "bonds_and_near_distances_that_change_most_Å_from_-2_to_-3": ["O5–O8 4.423 → 4.737", "O8–O1 2.743 → 2.981", "O7–O8 2.946 → 3.160", "Ga1–O1 1.913 → 2.061", "In1–O14 2.259 → 2.360", "Zn2–O12 2.032 → 2.117", "Zn1–O11 2.037 → 2.114", "Zn3–O1 1.897 → 1.964", "In1–O13 2.173 → 2.234"], "shortest_distances_between_a_vacancy's_neighbours_Å": ["O–O 2.74 → 2.98 (2.61 in the perfect crystal)", "O–O 2.95 → 3.15 (2.72 in the perfect crystal)", "O–O 2.95 → 3.16 (2.72 in the perfect crystal)", "O–O 3.30 → 3.29 (2.85 in the perfect crystal)", "O–O 3.33 → 3.27 (2.91 in the perfect crystal)", "O–O 3.34 → 3.33 (2.85 in the perfect crystal)"], "columns": "atom | place at x = 0, in Å from the defect's middle | move to x = 1, in Å | moments at x = 0 and 1, in μB | Bader charges likewise", "nearest_atoms": ["Li1 | -1.64 0.03 -0.07 | -0.06 0.05 -0.03 | 0.00 0.01 | 0.90 0.90", "O1 | -0.18 -1.03 0.55 | 0.00 0.04 -0.06 | 0.00 0.86 | -1.05 -0.78", "O2 | -1.69 -0.04 -2.00 | -0.01 0.01 -0.01 | 0.00 0.00 | -1.33 -1.34", "O3 | -1.59 1.95 0.43 | 0.00 0.01 -0.01 | 0.00 0.00 | -1.36 -1.38", "O4 | -3.38 -1.02 0.28 | 0.00 0.01 -0.02 | 0.00 0.00 | -1.37 -1.37", "O5 | 1.68 -0.01 -2.03 | -0.02 -0.01 -0.01 | 0.00 0.01 | -1.22 -1.27", "O6 | 3.52 -1.16 0.46 | -0.01 0.02 -0.02 | 0.00 0.00 | -1.22 -1.31", "O7 | 1.59 2.19 0.48 | 0.01 -0.02 -0.02 | 0.00 0.00 | -1.20 -1.31", "O8 | 1.60 -0.05 2.40 | 0.00 -0.01 0.30 | 0.00 0.00 | -1.15 -1.33", "O9 | -1.62 0.05 2.49 | 0.03 -0.04 -0.09 | 0.00 0.04 | -1.32 -1.33", "Ga1 | -0.02 -0.97 2.46 | 0.04 0.02 0.09 | 0.00 0.01 | 2.00 1.99", "Zn1 | 3.32 -0.99 2.46 | -0.01 0.02 -0.03 | 0.00 0.00 | 1.40 1.36", "Zn2 | 1.66 1.92 2.47 | 0.00 -0.03 -0.03 | 0.00 0.00 | 1.41 1.37", "Zn3 | 0.03 -2.83 0.00 | -0.02 -0.04 -0.02 | 0.00 0.02 | 1.36 1.35", "O10 | -0.02 -1.02 4.45 | -0.08 -0.04 0.05 | 0.00 0.00 | -1.32 -1.33", "O11 | 3.36 -0.96 4.50 | 0.07 -0.03 0.04 | 0.00 0.00 | -1.27 -1.30", "O12 | 1.72 1.92 4.50 | 0.02 0.07 0.05 | 0.00 0.00 | -1.26 -1.30", "In1 | 1.67 -0.02 5.46 | 0.01 0.00 -0.16 | 0.00 0.00 | 1.97 1.98", "O13 | 0.02 0.94 6.51 | 0.02 -0.01 -0.01 | 0.00 0.00 | -1.31 -1.32", "O14 | 3.33 0.94 6.65 | 0.02 0.01 0.01 | 0.00 0.00 | -1.34 -1.35"]}, "curves_in_HSE06": {"columns": "x | Q in u½Å | the cell's energy in eV above its own minimum, of Li_Zn–v_Ga(-2) | of Li_Zn–v_Ga(-3). Brackets mark a point that the curve leaves out, as one charge's electrons are changing their state there or before it, and a dash one that wasn't obtained.", "points": ["-1.99 | -5.96 | 2.624 | 3.868", "-1.54 | -4.61 | 1.427 | 2.469", "-1.08 | -3.25 | 0.635 | 1.534", "-0.68 | -2.03 | 0.219 | 1.016", "0.00 | 0.00 | 0.000 | 0.474", "0.25 | 0.75 | 0.021 | 0.287", "0.50 | 1.50 | 0.071 | 0.133", "0.75 | 2.25 | 0.137 | 0.034", "1.00 | 3.00 | 0.213 | 0.000", "1.51 | 4.53 | 0.470 | 0.159", "1.97 | 5.91 | 0.970 | 0.659", "2.35 | 7.04 | (1.762) | 1.492", "2.66 | 7.97 | (2.934) | 2.714"]}, "host_crystal": {"primitive_cell_Å": ["6.6346 0.0248 0.0275", "-1.6479 2.8543 0.0000", "1.6985 0.9806 8.6074"], "supercell_matrix": [[-2, -3, 1], [0, 3, -1], [-1, -3, -1]], "nearest_image_Å": 13.2, "means_over_directions_in_r²SCAN": {"optical_permittivity": 4.05, "static_permittivity": 11.9, "mean_longitudinal_optical_phonon_meV": 70}, "masses_of_one_band_and_valley_in_HSE06": {"electron": {"density_of_states": 0.25, "harmonic_mean": 0.25}, "hole": {"density_of_states": 2.1, "harmonic_mean": 1.7}}}, "notes_on_the_results": {"notes_with_values_in_HSE06_unless_they_name_another_method": ["This Li_Zn–v_Ga(-2) lies 1.89 eV above the lowest that was found at that charge, and so is metastable. The level between the two charges' lowest states is at 1.89 eV from the valence band's edge.", "Li_Zn–v_Ga(-2) is never the lowest charge (a negative U), by at least 0.20 eV: -1 and -3 are equal at 2.09 eV from the valence band's edge.", "At its own structure Li_Zn–v_Ga(-2) has a lower electronic state than the one whose values are given: by 1.02 eV in HSE06 (net spin 2 μB) and 0.32 eV in r²SCAN (net spin 2 μB).", "At the other charge's structure Li_Zn–v_Ga(-2) has a lower electronic state than the one whose values are given: by 1.23 eV in HSE06 (net spin 2 μB), 1.63 eV in DD-r²SCAN (net spin 2 μB), 1.81 eV in HISS (net spin 2 μB) and 0.60 eV in r²SCAN (net spin 2 μB).", "The search for starts, in HSE06 or r²SCAN, met a state a little under its own lowest Li_Zn–v_Ga(-3), at this charge or another, in which the host had rearranged further or another defect had formed. That state wasn't taken as a start.", "In the search for starts this pair at -3 lay above its separated parts at every Fermi level, so there it isn't bound, and would last only while they can't move.", "In HSE06 the level lies outside the gap, so one of the two charges would give up its carrier to a band.", "In DD-r²SCAN, HISS and r²SCAN an atom ended over 0.25 Å from its start, so the values are for another structure than HSE06's.", "In DD-r²SCAN a curve has a hump between the minima, so the straight line is a poor path, and its barriers, phonon energies and cross-sections may be far off.", "In HISS an atom moves by over 0.6 Å, so one straight vibration describes the change only roughly.", "In r²SCAN Li_Zn–v_Ga(-2) has a partly filled level, so its values are less sure.", "In r²SCAN the carrier moves to other atoms on the way to the conduction band, and the curves follow it. Its first orbital might give a lower barrier."]}, "run_times": ["HSE06 relaxation and search for lower electronic states in our DFT code, 4 runs (167 atoms): 29 to 72 s each on one H100.", "HSE06 in our DFT code: both charges' relaxations, the points of both curves, and the searches for lower electronic states (167 atoms): 333 s on one H100.", "HSE06 relaxation of the perfect supercell, and band edges in the primitive cell, in our DFT code (168 atoms): 20 s on one H200.", "HSE06 electron–phonon couplings with the band edges in our DFT code (167 atoms): 87 s on one H100.", "DD-r²SCAN in our DFT code: both charges' relaxations, the points of both curves, and the searches for lower electronic states (167 atoms): 481 s on one H100.", "DD-r²SCAN relaxation of the perfect supercell, and band edges in the primitive cell, in our DFT code (168 atoms): 27 s on one H200.", "HISS in our DFT code: both charges' relaxations, the points of both curves, and the searches for lower electronic states (167 atoms): 577 s on one H100.", "HISS relaxation of the perfect supercell, and band edges in the primitive cell, in our DFT code (168 atoms): 41 s on one H200.", "r²SCAN in our DFT code: both charges' relaxations, the points of both curves, and the searches for lower electronic states (167 atoms): 1,662 s on 32 vCPUs (AMD EPYC 9755).", "r²SCAN relaxation of the perfect supercell, and band edges in the primitive cell, in our DFT code (168 atoms): 18 s on 32 vCPUs (AMD EPYC)."]}